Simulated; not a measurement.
{"reaction": "HfCl4(NH2Me) → HfCl4 + MeNH2", "what": "Loss of NH2Me from tetrachloro(methylamine)hafnium as a neutral molecule, in the gas", "ligands": {"NH2Me": "methylamine"}, "about": "Each species is calculated as one uncharged molecule in vacuum, in its lowest form found, whatever its form in a real solid, liquid or vapour. Molecules are chosen to fill series, and some have never been made.", "series": ["Loss of NH2Me from MCl4(NH2Me) as a neutral molecule, in the gas", "Loss of L from HfCl4L as a neutral molecule, in the gas", "Loss of NH2Me from Hf(NH2Me)Z4 as a neutral molecule, in the gas"], "method": {"program": "The DFT code, in Gaussian basis sets, with all electrons and scalar relativity (X2C).", "structures": "Shapes, conformers and spins were searched with the learned potential OrbMol-v2. The lowest few of each spin were then relaxed in PBE0-D3(BJ), which also gave the harmonic vibrations. That used x2c-TZVPPall on C and H, and the energies' basis on other atoms.", "energies": "Single points on those structures, each with a search for lower electronic states, in x2c-TZVPPall (quadruple zeta from K on) with added diffuse functions, and with no counterpoise correction. Open shells are unrestricted, and so is a singlet where that lowers it. Each species has the spin that is lowest in ωB97M-V, which is the main method. ωB97M(2) is a double hybrid.", "CCSD(T)": "On restricted Hartree–Fock orbitals, in x2c-TZVPPall, plus MP2's change on going to x2c-QZVPPall with added diffuse functions. Hf to Hg instead have cc-pwCVTZ-PP and cc-pwCVQZ-PP, with core potentials. The valence is correlated, with any shells just under it, and the rest is frozen. It isn't extrapolated to a complete basis.", "thermal_terms": "An ideal gas at 1 bar, of rigid rotors with PBE0-D3(BJ)'s unscaled harmonic vibrations. The entropy of modes under about 100 cm⁻¹ is damped by Grimme's formula. Only one conformer counts, so entropies and free energies of floppy molecules are rough. All the methods share these terms, and the spin–orbit shift.", "charges_and_bond_orders": "Intrinsic charges and spin populations come from the DFT code's own form of intrinsic atomic orbitals, and bond orders are Wiberg–Mayer indices in similar orbitals.", "spin_orbit_coupling": "Its shift is that of self-consistent two-component PBE0, in a triple-zeta basis with spin–orbit core potentials on heavy atoms. A light degenerate radical has its first-order lowering instead, and a free F, Cl or Br atom has its hydride's shift plus that lowering (an atom's from the DFT code's built-in PBE atom)."}, "check_against_measurements": "This reaction counts as unchecked, as the check had too few cases like it. On 25 measured binding enthalpies of neutral ligands (mostly CO on transition metals, and amines and ethers on group 13), ωB97M-V is off by a mean of 13 kJ/mol (12%), and misses the marks that were set beforehand.", "check_of_the_search": "Of 139 random reactions that were searched again, with 2.5 times the effort and other random starts, 0 of 263 species and 2 of 32 saddles came out over 4 kJ/mol lower. The largest fall in a barrier was 41 kJ/mol (13%). The reaction enthalpies moved by a mean of 0.1 kJ/mol (0.04%). That leaves out 1 whose repeat hadn't ended.", "products_less_reactants": {"enthalpy_at_298_K_kJ_per_mol": {"ωB97M-V": 109.3, "PBE0-D3(BJ)": 105.2, "r²SCAN-D4": 103.5, "ωB97M(2)": 111.1, "CCSD(T)": 109.6}, "agreement": "The 5 values agree on its sign. They span 8 kJ/mol, or 7% of ωB97M-V's.", "its_parts_kJ_per_mol": {"ωB97M-V electronic energy": 118.3, "spin–orbit shift": -0.2, "PBE0-D3(BJ) zero-point energy": -9.8, "heating to 298 K": 0.9}, "PBE0-D3(BJ)_entropy_at_298_K_J_per_mol_K": 150, "ωB97M-V_Gibbs_energy_at_1_bar_kJ_per_mol": {"298 K": 64, "500 K": 33, "700 K": 3}, "D3(BJ)_dispersion's_part_of_PBE0's_value_kJ_per_mol": 15.9}, "the_broken_bond_in_PBE0-D3(BJ)": {"ligand": "NH2Me", "distances_Å": {"Hf–N": 2.39}, "bond_order": 0.35, "relaxed_force_constant_N_per_m": 93, "ligand's_intrinsic_charge_e": 0.2, "ligand's_Bader_charge_e": 0.08, "electronic_energy_to_part_the_unrelaxed_fragments_kJ_per_mol": 146, "their_relaxation_afterwards_kJ_per_mol": {"the rest": -31, "the ligand": -2}}, "ceilings_on_the_rate": {"method": "A rough ceiling, as no path was searched: the equilibrium constant, times the rate at which the two products would rejoin if every collision of hard spheres 5 Å across did so, and at most kT/h. A barrier to rejoining, a change of spin or the need to line up makes the real rate lower, perhaps by powers of ten. It's the forward rate alone, in the high-pressure limit, so a small molecule at a reactor's pressure can be far slower, and a surface far faster. The rates aren't checked against measurements, and an error of 10 kJ/mol changes one 8-fold at 300 °C. The methods share their entropies, whose error can be tenfold too, and isn't in the spread.", "200 °C": {"log10_of_the_rate_per_s": {"ωB97M-V": 5.7, "PBE0-D3(BJ)": 6.2, "r²SCAN-D4": 6.4, "ωB97M(2)": 5.5, "CCSD(T)": 5.7}, "spread_across_methods_in_powers_of_ten": 0.8, "in_ωB97M-V": {"set_by": "the products' parting", "ΔH_kJ_per_mol": 107, "log10_of_the_prefactor_of_exp(−ΔH/RT)_per_s": 17.6}}, "300 °C": {"log10_of_the_rate_per_s": {"ωB97M-V": 7.8, "PBE0-D3(BJ)": 8.2, "r²SCAN-D4": 8.3, "ωB97M(2)": 7.6, "CCSD(T)": 7.8}, "spread_across_methods_in_powers_of_ten": 0.7, "in_ωB97M-V": {"set_by": "the products' parting", "ΔH_kJ_per_mol": 106, "log10_of_the_prefactor_of_exp(−ΔH/RT)_per_s": 17.5}}, "400 °C": {"log10_of_the_rate_per_s": {"ωB97M-V": 9.3, "PBE0-D3(BJ)": 9.6, "r²SCAN-D4": 9.7, "ωB97M(2)": 9.1, "CCSD(T)": 9.2}, "spread_across_methods_in_powers_of_ten": 0.6, "in_ωB97M-V": {"set_by": "the products' parting", "ΔH_kJ_per_mol": 105, "log10_of_the_prefactor_of_exp(−ΔH/RT)_per_s": 17.4}}}, "species": [{"species": "HfCl4(NH2Me)", "name": "tetrachloro(methylamine)hafnium", "formula": "CH5Cl4HfN", "spin": "singlet", "starts_relaxed": {"by the learned potential": 40, "by DFT, until clearly higher": 2}, "in_PBE0-D3(BJ)": {"bonds_to_the_centre": [{"ligand": "Cl", "count": 3, "distances_Å": {"Hf–Cl": 2.346}, "bond_order": 0.97, "relaxed_force_constant_N_per_m": 206, "ligand's_intrinsic_charge_e": -0.37}, {"ligand": "Cl", "count": 1, "distances_Å": {"Hf–Cl": 2.336}, "bond_order": 1.02, "relaxed_force_constant_N_per_m": 231, "ligand's_intrinsic_charge_e": -0.34}, {"ligand": "NH2Me", "count": 1, "distances_Å": {"Hf–N": 2.39}, "bond_order": 0.35, "relaxed_force_constant_N_per_m": 93, "ligand's_intrinsic_charge_e": 0.2}], "angles_degrees": {"Cl–Hf–Cl": [98, 99, 117, 119], "Cl–Hf–N": [80, 82, 178]}, "centre's_charge_e": {"intrinsic": 1.23, "Bader": 2.48}, "dipole_moment_D": 5.74, "highest_filled_level_eV": -8.79, "orbital_gap_eV": 7.11, "zero_point_energy_kJ_per_mol": 190.9, "entropy_at_298_K_J_per_mol_K": 459, "strongest_harmonic_infrared_bands_[cm⁻¹,km/mol]": [[357, 85], [368, 199], [1039, 127], [1247, 38], [3066, 34]], "atoms_Å": "Hf 0.000 0.000 0.000; Cl -0.308 -1.153 2.020; Cl -1.454 1.781 -0.450; Cl 0.923 -1.201 -1.787; Cl 1.888 1.237 0.599; C -2.541 -1.180 -1.880; N -1.930 -1.299 -0.547; H -1.800 -1.441 -2.632; H -3.409 -1.832 -1.988; H -2.846 -0.147 -2.037; H -1.664 -2.264 -0.377; H -2.617 -1.077 0.167"}}, {"species": "HfCl4", "name": "hafnium tetrachloride", "formula": "Cl4Hf", "spin": "singlet", "starts_relaxed": {"by the learned potential": 16, "by DFT, until clearly higher": 3}, "in_PBE0-D3(BJ)": {"bonds_to_the_centre": [{"ligand": "Cl", "count": 4, "distances_Å": {"Hf–Cl": 2.302}, "bond_order": 1.08, "relaxed_force_constant_N_per_m": 263, "ligand's_intrinsic_charge_e": -0.31}], "angles_degrees": {"Cl–Hf–Cl": [109, 110]}, "centre's_charge_e": {"intrinsic": 1.23, "Bader": 2.42}, "dipole_moment_D": 0.0, "highest_filled_level_eV": -9.7, "orbital_gap_eV": 7.6, "zero_point_energy_kJ_per_mol": 12.5, "entropy_at_298_K_J_per_mol_K": 368, "strongest_harmonic_infrared_bands_[cm⁻¹,km/mol]": [[103, 8], [397, 250]], "atoms_Å": "Hf 0.000 0.000 0.000; Cl 0.549 -2.233 0.125; Cl 0.094 0.694 -2.193; Cl 1.488 1.227 1.257; Cl -2.131 0.312 0.813"}}, {"species": "MeNH2", "name": "methylamine", "formula": "CH5N", "smiles": "CN", "spin": "singlet"}], "run_times": ["search over shapes, conformers and spins, with the learned potential OrbMol-v2, 3 runs (5 to 12 atoms): 12 to 66 s each on 4 vCPUs (AMD EPYC, Intel Xeon).", "PBE0-D3(BJ) relaxations and vibrations, in the DFT code (12 atoms): 435 s on 8 vCPUs (AMD EPYC).", "single points in four functionals, with PBE0's charges and bond orders, in the DFT code (12 atoms): 137 s on 8 vCPUs (AMD EPYC).", "PBE0-D3(BJ) relaxations and vibrations, in the DFT code, 2 runs (5 to 7 atoms): 18 to 268 s each on 4 vCPUs (AMD EPYC).", "single points in four functionals, with PBE0's charges and bond orders, in the DFT code, 2 runs (5 to 7 atoms): 11 to 47 s each on 4 vCPUs (AMD EPYC).", "PBE0 single points without and with spin–orbit coupling, in the DFT code (12 atoms): 17 s on 8 vCPUs (AMD EPYC).", "CCSD(T) in a triple-zeta basis, and MP2 in a quadruple-zeta one, in the DFT code, 2 runs (5 to 12 atoms): 23 to 309 s each on 16 vCPUs (AMD EPYC, Intel Xeon).", "PBE0 single points without and with spin–orbit coupling, in the DFT code, 2 runs (5 to 7 atoms): 3 to 9 s each on 4 vCPUs (AMD EPYC).", "CCSD(T) in a triple-zeta basis, and MP2 in a quadruple-zeta one, in the DFT code (7 atoms): 5 s on 4 vCPUs (AMD EPYC).", "PBE0-D3(BJ) single points of the two unrelaxed fragments, in the DFT code (5 atoms): 14 s on 4 vCPUs (AMD EPYC)."]}